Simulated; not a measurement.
{"formula": "Au7GeBi2", "space_group": "P-4m2", "property": "electric field gradients and quadrupole couplings", "method": {"name": "r²SCAN", "program": "dft", "known_error": "These runs use's own PAW data, which differ from the ground state's."}, "notes": ["Spin–orbit coupling is left out, which can move the gradients at and beside Au and Bi. In our tests it moved some heavy elements' by next to nothing, and Bi's in Bi₂Se₃ by over half."], "values": {"sites": {"Au1": {"Vzz_1e21_V_per_m2": 13.3, "asymmetry": 0.0, "isotope": "197Au", "quadrupole_coupling_size_MHz": 176, "highest_NQR_line_MHz": 88.2}, "Au2": {"Vzz_1e21_V_per_m2": 13.5, "asymmetry": 0.0, "isotope": "197Au", "quadrupole_coupling_size_MHz": 178, "highest_NQR_line_MHz": 89.2}, "Au3": {"Vzz_1e21_V_per_m2": -4.28, "asymmetry": 0.0, "isotope": "197Au", "quadrupole_coupling_size_MHz": 56.6, "highest_NQR_line_MHz": 28.3}, "Au4": {"Vzz_1e21_V_per_m2": -20.8, "asymmetry": 0.05, "isotope": "197Au", "quadrupole_coupling_size_MHz": 275, "highest_NQR_line_MHz": 138}, "Au5": {"Vzz_1e21_V_per_m2": -14.2, "asymmetry": 0.41, "isotope": "197Au", "quadrupole_coupling_size_MHz": 188, "highest_NQR_line_MHz": 96.4}, "Ge": {"Vzz_1e21_V_per_m2": 3.27, "asymmetry": 0.0, "isotope": "73Ge", "quadrupole_coupling_size_MHz": 15.5, "highest_NQR_line_MHz": 2.58}, "Bi": {"Vzz_1e21_V_per_m2": -12.7, "asymmetry": 0.29, "Vzz_axis": "along c", "isotope": "209Bi", "quadrupole_coupling_size_MHz": 129, "highest_NQR_line_MHz": 21.4}}}, "structure": {"cell": {"a": 3.921, "c": 13.663}, "sites": [["Au", "1a", 0, 0, 0], ["Au", "1b", 0.5, 0.5, 0], ["Au", "1c", 0.5, 0.5, 0.5], ["Au", "2g", 0, 0.5, 0.1507], ["Au", "2g", 0, 0.5, 0.3528], ["Ge", "1d", 0, 0, 0.5], ["Bi", "2g", 0, 0.5, 0.7506]], "relaxed_in": "r²SCAN", "starting_structure": "a calculated one from the Alexandria database"}, "ground_state": {"method": "r²SCAN", "program": "dft", "energy_above_hull_meV_per_atom": 105, "magnetic_order": "none"}, "notes_on_the_results": {"notes": ["The gradients are for atoms at rest. Vzz is the tensor's principal value of largest size. A coupling is the size of eQVzz/h, for the isotope's tabulated quadrupole moment Q (Stone, IAEA, INDC(NDS)-0833, 2021, and for Bi arXiv:2503.19488). A site's number counts its element's sites in the structure's order.", "By Löwdin's projections in the DFT code, Bi's p orbital along the axis of Vzz holds 1.09 electrons, and the two across it 1.03 each on average. These counts move charge from anions to cations, so they compare only between sites with like neighbours, and to about 0.03 electron. In our tests an imbalance of under 0.2 electron followed the gradient poorly.", "The gradient at Au1, Au2, Au3, Au4 and Au5 is less sure than the known error says. Those of linear gold(I) were 11 to 38% too small, and those of square-planar gold(III) up to 1.9 mm/s off, most of all where the measured one is near zero.", "At Au1, Au2, Au3, Au4, Au5 and Ge, a coarser mesh of k-points may change the gradient by up to a quarter, or by 0.04 × 10²¹ V/m² where it is small."]}, "run_times": {"this_property": ["r²SCAN single point with electric field gradients (10 atoms, 1,800 k-points): 2.3 min on 4 vCPUs (Intel Xeon).", "r²SCAN single point with electric field gradients on a coarser k-mesh as a check (10 atoms, 864 k-points): 35 s on 4 vCPUs (Intel Xeon).", "r²SCAN single point (10 atoms, 486 k-points): 98 s on 4 vCPUs (Intel Xeon).", "Together these used 18 vCPU-minutes."]}}